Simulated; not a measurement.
{"formula": "TiTa2B2", "space_group": "P4/mbm", "property": "relaxed structure and formation energy", "method": {"name": "r²SCAN", "program": "dft", "known_error": "On alloys and other crystals with few anions or none in our tests, it missed measured formation enthalpies by 0.05 eV per atom and volumes by 1.5% on average. Its competing phases and elements may have used any of our builds. Put on one zero, their energies agreed within 0.13 meV per atom in nine of ten, but about one magnetic run in fifty ended in another state."}, "notes": ["A learned potential took the relaxation's first steps, and DFT finished it. No distortion of lower symmetry was looked for, except any that an order of spins or orbitals brings, so the crystal may be unstable against one.", "The values with spin–orbit coupling rest on a further run, with no atom moved. All the others leave it out.", "The hull is built from a list of measured and predicted phases of these elements, in the same method. Most of those were relaxed by a learned potential and then loosely by DFT, which in a few left the potential's cell as it was.", "In our tests the cohesive energies of 22 transition metals missed by 0.4 eV per atom on average, and a compound carries its elements' errors in proportion.", "The states at the Fermi level are averaged over about 0.1 eV.", "The formation energy is relative to ω-Ti (lower in r²SCAN than its usual form), bcc Ta and α-rhombohedral B.", "Our list of phases has no other structure of this formula, so none was compared."], "values": {"formation_energy_eV_per_atom": -0.733, "energy_above_hull_meV_per_atom": 2, "cohesive_energy_eV_per_atom": 7.33, "band_gap_eV": 0.0, "states_at_fermi_level_per_eV_per_atom": 0.58, "unenhanced_sommerfeld_coefficient_mJ_per_K2_per_mol_of_atoms": 1.36, "density_g_per_cm3": 11.79, "volume_Å3_per_atom": 12.15, "magnetic_order": "none", "formation_energy_with_spin_orbit_eV_per_atom": -0.733, "band_gap_with_spin_orbit_eV": 0.0, "states_at_fermi_level_with_spin_orbit_per_eV_per_atom": 0.59, "dimensions_of_bonding": 3, "is_polar": false, "nearest_neighbours_Å": {"B–B": 1.86, "Ta–B": 2.43, "Ti–B": 2.49}, "neighbours": {"Ti": "4 B at 2.49 Å, 8 Ta at 2.77 Å and 2 Ti at 3.25 Å", "Ta": "6 B (4 at 2.43 and 2 at 2.46 Å), 4 Ti at 2.77 Å and 7 Ta (1 at 3.09, 4 at 3.18 and 2 at 3.25 Å)", "B": "1 B at 1.86 Å, 6 Ta (4 at 2.43 and 2 at 2.46 Å) and 2 Ti at 2.49 Å"}, "lowest_mixture_of_other_formulas": [{"formula": "Ta3B2", "space_group": "P4/mbm", "share_of_atoms": 0.5, "formation_energy_eV_per_atom": -0.741, "structure_is_from": "the Materials Project"}, {"formula": "TiTaB2", "space_group": "Amm2", "share_of_atoms": 0.4, "formation_energy_eV_per_atom": -0.912, "structure_is_by_analogy": true}, {"formula": "Ti", "share_of_atoms": 0.1}], "energy_above_that_mixture_meV_per_atom": 2}, "structure": {"cell": {"a": 6.112, "c": 3.253}, "sites": [["Ti", "2a", 0, 0, 0], ["Ta", "4h", 0.1786, 0.6786, 0.5], ["B", "4g", 0.3925, 0.8925, 0]], "relaxed_in": "r²SCAN", "before_relaxation": {"source": "a calculated one from the Open Quantum Materials Database", "space_group": "P4/mbm", "cell": {"a": 6.127, "c": 3.264}, "sites": [["Ti", "2a", 0, 0, 0], ["Ta", "4h", 0.1791, 0.6791, 0.5], ["B", "4g", 0.3932, 0.8932, 0]]}}, "notes_on_the_results": {"notes": ["The relaxed crystal is itself among the listed phases, one from OQMD.", "No lower state came from starting with parallel or opposed spins."]}, "run_times": {"relaxation_and_ground_state": ["The learned potential PET-MAD, first guess at the structure, which DFT may not use (10 atoms): 12 s on 4 vCPUs (Intel Xeon).", "r²SCAN single point, 13 runs: from 4 s (10 atoms, 252 k-points, light settings) to 34 s (20 atoms, 160 k-points, spin-polarised, light settings) on 4 vCPUs, summing to 2.4 min.", "r²SCAN relaxation, 2 runs (10 atoms): 11 s (300 k-points, 5 steps) and 52 s (704 k-points, 4 steps) on 4 vCPUs.", "r²SCAN single point with band energies (10 atoms, 350 k-points, bands at 188 k-points): 7 s on 4 vCPUs (AMD EPYC 9R05).", "r²SCAN single point with density of states (10 atoms, 225 k-points, 1,800-point k-mesh for the density of states): 10 s on 4 vCPUs (Intel Xeon 6975P-C).", "r²SCAN+SOC single point with density of states (10 atoms, 225 k-points, 1,800-point k-mesh for the density of states): 37 s on 4 vCPUs (AMD EPYC 9R45).", "Together these used 18 vCPU-minutes."]}}